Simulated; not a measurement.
{"formula": "Ba2EuSbO6", "space_group": "Fm-3m", "property": "formation and cohesive energy", "units": {"formation energy": "eV per atom", "cohesive energy": "eV per atom"}, "notes": ["The measured volume is a single paper's, mostly at room temperature, and other papers' can differ from it by 1 or 2%.", "These energies are for 0 K, without zero-point motion, and without spin–orbit coupling unless their method names it.", "The starting structure is a measured one from the Crystallography Open Database, with 10 atoms in the primitive cell.", "Each ground state has the lowest of a few collinear magnetic orders, which needn't be the real crystal's.", "A method without structure_from relaxed the crystal itself. Its time sums all of its runs on this crystal, with any search of magnetic orders. A method with structure_from starts from that ground state, whose runs its time leaves out, and so does one with relaxed_again_from, which then relaxes the crystal by its own method. Runs on elements and free atoms, which many crystals share, are mostly left out too. Machines differ, so like runs' times can differ severalfold. K-points are counted before symmetry."], "notes_on_several_methods": [{"methods": ["LDA", "BLYP", "PBE", "PBEsol", "revPBE", "RPBE", "PBE+D3", "revPBE+D3"], "note": "The ground state's runs didn't search the filling of the open d or f shell, so a state of lower energy, perhaps with a gap, may have been missed."}], "calculated": {"the local density approximation": [{"method": "LDA", "program": "dft", "notes": ["Its PAW files were made for PBE, and in tests two programs' LDA formation energies typically differed by 0.01 eV per atom, and by 0.02 in oxides."], "values": {"formation energy": -2.844}, "volume_above_measured_percent": -3.2, "magnetic_order": "ferromagnetic", "vCPU_hours": 0.54, "longest_run": "LDA single point (40 atoms, 256 k-points, spin-polarised): 25 s on 16 vCPUs (AMD EPYC)"}], "GGAs": [{"method": "BLYP", "program": "dft", "values": {"formation energy": -2.505}, "volume_above_measured_percent": 7.1, "magnetic_order": "ferromagnetic", "vCPU_hours": 2.1, "longest_run": "BLYP relaxation (40 atoms, 72 k-points, spin-polarised, 10 steps): 2.5 min on 16 vCPUs (AMD EPYC)"}, {"method": "PBE", "program": "dft", "values": {"formation energy": -2.455}, "volume_above_measured_percent": 3.6, "magnetic_order": "ferromagnetic", "vCPU_hours": 2.4, "longest_run": "PBE relaxation (40 atoms, 100 k-points, spin-polarised, 4 steps): 4.1 min on 16 vCPUs (AMD EPYC)"}, {"method": "PBEsol", "program": "dft", "values": {"formation energy": -2.575}, "volume_above_measured_percent": -0.4, "magnetic_order": "ferromagnetic", "vCPU_hours": 0.69, "longest_run": "PBEsol relaxation (40 atoms, 256 k-points, spin-polarised, 4 steps): 61 s on 16 vCPUs (Intel Xeon)"}, {"method": "revPBE", "program": "dft", "values": {"formation energy": -2.286}, "volume_above_measured_percent": 5.9, "magnetic_order": "ferromagnetic", "vCPU_hours": 1.6, "longest_run": "revPBE relaxation (40 atoms, 100 k-points, spin-polarised, 4 steps): 2.7 min on 16 vCPUs (AMD EPYC)"}, {"method": "RPBE", "program": "dft", "values": {"formation energy": -2.267}, "volume_above_measured_percent": 6.8, "magnetic_order": "ferromagnetic", "vCPU_hours": 1.9, "longest_run": "RPBE relaxation (40 atoms, 100 k-points, spin-polarised, 4 steps): 4.0 min on 16 vCPUs (Intel Xeon)"}], "GGAs with dispersion forces": [{"method": "PBE+D3", "program": "dft", "values": {"formation energy": -2.574}, "volume_above_measured_percent": 1.6, "magnetic_order": "ferromagnetic", "vCPU_hours": 1.4, "longest_run": "PBE+D3 relaxation (40 atoms, 100 k-points, spin-polarised, 4 steps): 2.9 min on 16 vCPUs (AMD EPYC)"}, {"method": "revPBE+D3", "program": "dft", "values": {"formation energy": -2.51}, "volume_above_measured_percent": 1.7, "magnetic_order": "antiferromagnetic, undecided", "vCPU_hours": 3.8, "longest_run": "revPBE+D3 relaxation (40 atoms, 100 k-points, spin-polarised, 4 steps): 7.2 min on 16 vCPUs (Intel Xeon)"}], "meta-GGAs": [{"method": "r²SCAN", "program": "dft", "values": {"formation energy": -2.743, "cohesive energy": 5.33}, "volume_above_measured_percent": 0.9, "magnetic_order": "ferromagnetic, undecided", "vCPU_hours": 1.1, "longest_run": "r²SCAN single point (20 atoms, 64 k-points, spin-polarised, light settings): 63 s on 4 vCPUs (AMD EPYC)"}, {"method": "r²SCAN+D3", "program": "dft", "values": {"formation energy": -2.804}, "volume_above_measured_percent": 0.0, "magnetic_order": "ferromagnetic, undecided", "vCPU_hours": 1.5, "longest_run": "r²SCAN+D3 relaxation (20 atoms, 108 k-points, spin-polarised, 7 steps): 69 s on 16 vCPUs (AMD EPYC)"}, {"method": "r²SCAN+D4", "program": "dft", "values": {"formation energy": -2.796}, "volume_above_measured_percent": 0.3, "magnetic_order": "ferromagnetic, undecided", "vCPU_hours": 1.5, "longest_run": "r²SCAN+D4 relaxation (20 atoms, 108 k-points, spin-polarised, 7 steps): 2.1 min on 16 vCPUs (AMD EPYC)"}, {"method": "r²SCAN+rVV10", "program": "dft", "values": {"formation energy": -2.828, "cohesive energy": 5.5}, "volume_above_measured_percent": -0.1, "magnetic_order": "ferromagnetic, undecided", "vCPU_hours": 1.3, "longest_run": "r²SCAN+rVV10 single point (20 atoms, 49 k-points, spin-polarised, light settings): 2.1 min on 4 vCPUs (AMD EPYC)"}, {"method": "r²SCAN+rVV10, corrected for spin–orbit coupling", "program": "dft", "structure_from": "r²SCAN+rVV10", "spin_orbit_shift_from": {"formation energy": "r²SCAN+rVV10+SOC"}, "values": {"formation energy": -2.831}, "vCPU_hours": 0.79, "longest_run": "r²SCAN+rVV10+SOC single point with band energies (10 atoms, 80 k-points, bands at 14 k-points): 3.0 min on 16 vCPUs (AMD EPYC)"}, {"method": "r²SCAN, corrected for spin–orbit coupling", "program": "dft", "structure_from": "r²SCAN", "spin_orbit_shift_from": {"formation energy": "r²SCAN+SOC"}, "values": {"formation energy": -2.747}, "vCPU_hours": 0.56, "longest_run": "r²SCAN+SOC single point with band energies (10 atoms, 4×4×4 k-mesh, bands at 16 k-points): 2.1 min on 16 vCPUs (AMD EPYC)"}], "hybrid functionals": [{"method": "HSE06", "program": "dft", "values": {"formation energy": -2.551}, "volume_above_measured_percent": 0.0, "magnetic_order": "antiferromagnetic", "vCPU_hours": 5.0, "longest_run": "HSE06 single point (20 atoms, 32 k-points, spin-polarised): 5.5 min on 16 vCPUs (AMD EPYC)", "notes_on_the_results": {"notes": ["Its formation energy is from bcc Ba (space group Im-3m), distorted bcc Eu (space group Cmme, antiferromagnetic in the lowest state that our search found in HSE06), rhombohedral Sb (space group R-3m) and O₂ molecules."]}}, {"method": "HSE06+D3", "program": "dft", "values": {"formation energy": -2.72}, "volume_above_measured_percent": -2.7, "magnetic_order": "ferromagnetic", "vCPU_hours": 16, "longest_run": "HSE06+D3 relaxation (20 atoms, 32 k-points, spin-polarised, 5 steps): 30 min on 16 vCPUs (AMD EPYC)", "notes_on_the_results": {"notes": ["Its formation energy is from bcc Ba (space group Im-3m), distorted bcc Eu (space group Cmme, antiferromagnetic in the lowest state that our search found in HSE06+D3), rhombohedral Sb (space group R-3m) and O₂ molecules."]}}, {"method": "HSEsol", "program": "dft", "values": {"formation energy": -2.663}, "volume_above_measured_percent": -2.3, "magnetic_order": "ferromagnetic, undecided", "vCPU_hours": 13, "longest_run": "HSEsol relaxation (20 atoms, 32 k-points, spin-polarised, 6 steps): 17 min on 16 vCPUs (AMD EPYC)", "notes_on_the_results": {"notes": ["Its formation energy is from bcc Ba (space group Im-3m), distorted bcc Eu (space group Cmme, antiferromagnetic in the lowest state that our search found in HSEsol), rhombohedral Sb (space group R-3m) and O₂ molecules."]}}, {"method": "PBE0", "program": "dft", "values": {"formation energy": -2.579}, "volume_above_measured_percent": 0.0, "magnetic_order": "antiferromagnetic", "vCPU_hours": 5.8, "longest_run": "PBE0 single point (20 atoms, 32 k-points, spin-polarised): 5.2 min on 16 vCPUs (AMD EPYC)", "notes_on_the_results": {"notes": ["Its formation energy is from bcc Ba (space group Im-3m), distorted bcc Eu (space group Cmme, antiferromagnetic in the lowest state that our search found in PBE0), rhombohedral Sb (space group R-3m) and O₂ molecules."]}}, {"method": "r²SCAN0", "program": "dft", "values": {"formation energy": -2.77}, "volume_above_measured_percent": -0.9, "magnetic_order": "ferromagnetic, undecided", "vCPU_hours": 5.7, "longest_run": "r²SCAN0 single point (20 atoms, 32 k-points, spin-polarised): 5.7 min on 16 vCPUs (AMD EPYC)", "notes_on_the_results": {"notes": ["Its formation energy is from bcc Ba (space group Im-3m), distorted bcc Eu (space group Cmme, antiferromagnetic in the lowest state that our search found in r²SCAN0), rhombohedral Sb (space group R-3m) and O₂ molecules."]}}, {"method": "r²SCANh", "program": "dft", "values": {"formation energy": -2.754}, "volume_above_measured_percent": -0.1, "magnetic_order": "antiferromagnetic", "vCPU_hours": 5.3, "longest_run": "r²SCANh single point (20 atoms, 32 k-points, spin-polarised): 7.3 min on 16 vCPUs (AMD EPYC)", "notes_on_the_results": {"notes": ["Its formation energy is from bcc Ba (space group Im-3m), distorted bcc Eu (space group Cmme, antiferromagnetic in the lowest state that our search found in r²SCANh), rhombohedral Sb (space group R-3m) and O₂ molecules."]}}, {"method": "HSE06, corrected for spin–orbit coupling", "program": "dft", "structure_from": "HSE06", "spin_orbit_shift_from": {"formation energy": "r²SCAN+SOC"}, "values": {"formation energy": -2.555}, "vCPU_hours": 1.5, "longest_run": "r²SCAN+SOC single point with band energies (20 atoms, 42 k-points, bands at 11 k-points): 5.5 min on 16 vCPUs (Intel Xeon)", "notes_on_the_results": {"notes": ["Its formation energy is from bcc Ba (space group Im-3m), distorted bcc Eu (space group Cmme, antiferromagnetic in the lowest state that our search found in HSE06), rhombohedral Sb (space group R-3m) and O₂ molecules."]}}]}, "without_a_value": [{"methods": ["B3LYP"], "why": "It ran, and gave no value of this that we count. Its report says: Elemental Sb couldn't be calculated in B3LYP, so there is no formation energy."}], "notes_on_the_results": {"notes_on_several_methods": [{"methods": ["BLYP", "revPBE+D3", "HSE06", "HSE06+D3", "PBE0", "r²SCANh", "HSE06, corrected for spin–orbit coupling"], "note": "Its relaxed structure has space group C2/m."}]}}